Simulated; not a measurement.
{"formula": "Pd9AuBi2", "space_group": "P4/mmm", "property": "plasma frequency and Fermi velocity", "method": {"name": "r²SCAN", "program": "The DFT code and BoltzTraP2 26.3.1", "known_error": "In our tests on 28 metals, its plasma frequencies missed the measured ones by 13% in the median and were mostly too high, most of all in the magnets Fe and FeSn, at 1.7 and 2.6 times the measured."}, "notes": ["BoltzTraP2 interpolated the bands from 270 irreducible k-points. The sums over the Fermi surface are at 300 K, without spin–orbit coupling. The plasma frequency is Drude's, unscreened. All electrons are taken to have one mean free path λ, which isn't calculated. Correlations that make electrons heavier are left out."], "values": {"plasma_frequency_eV": 2.47, "rms_fermi_velocity_1e5_m_per_s": 2.6, "resistivity_times_mean_free_path_1e-16_ohm_m2": 25.1, "lowest_plasma_frequency_eV": 2.16, "highest_plasma_frequency_eV": 2.61, "resistivity_times_mean_free_path_along_best_axis_1e-16_ohm_m2": 23.8, "resistivity_times_mean_free_path_along_worst_axis_1e-16_ohm_m2": 28.2}, "structure": {"cell": {"a": 4.051, "c": 12.172}, "sites": [["Pd", "1a", 0, 0, 0], ["Pd", "2e", 0, 0.5, 0.5], ["Pd", "2g", 0, 0, 0.3358], ["Pd", "4i", 0, 0.5, 0.1614], ["Au", "1c", 0.5, 0.5, 0], ["Bi", "2h", 0.5, 0.5, 0.3223]], "relaxed_in": "r²SCAN", "starting_structure": "a calculated one from the Alexandria database"}, "ground_state": {"method": "r²SCAN", "program": "dft", "energy_above_hull_meV_per_atom": 5, "magnetic_order": "none"}, "notes_on_the_results": {"notes": ["The plasma frequency is 2.61 eV in the ab plane and 2.16 along c, with a root mean square of 2.47. On their own k-mesh, these sums have 0.57 states per eV and atom at the Fermi level.", "The resistivity times λ is 23.8 × 10⁻¹⁶ Ω m² in the ab plane and 28.2 along c, with a harmonic mean of 25.1."]}, "run_times": {"this_property": ["r²SCAN single point with band energies (12 atoms, 256 k-points, bands at 50 k-points): 29 s on 4 vCPUs (Intel Xeon).", "r²SCAN single point with band energies, 4 runs (12 atoms, 256 k-points): from 9 s (bands at 270 k-points) to 49 s (bands at 320 k-points) on 16 vCPUs, summing to 1.7 min.", "BoltzTraP2, band interpolation and Boltzmann transport, 3 runs (12 atoms): from 4 s (11 bands, 50 irreducible k-points) to 5 s (10 bands, 270 irreducible k-points) on 4 vCPUs (Intel Xeon), summing to 13 s.", "Together these used 30 vCPU-minutes."]}}